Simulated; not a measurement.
{"formula": "LiRuF4", "space_group": "P2_1/c", "property": "refractive index and optical absorption", "method": {"name": "r²SCAN by independent particles, moved to HSE06's gap, without excitons, local fields, phonons or spin–orbit coupling", "program": "dft", "known_error": "We have no test on magnets, and in our tests on 54 other crystals with direct gaps over 1.2 eV, it missed the refractive index measured below the gap by 3% on average."}, "notes": ["The onsets share the error of HSE06's gap. In our one test on a magnet of a 4d or 5d metal HSE06's gap was about 2 eV wider than the measured one, and in 44 magnetic insulators of 3d metals it missed by 0.7 eV on average.", "Coordinates of k are in the reciprocal axes of the conventional cell.", "The remaining notes are on the crystal's structure and ground state.", "r²SCAN can choose the wrong magnetic order, or give one to a crystal that really has none."], "caution": "Some of these results are doubtful; see the notes after them.", "values": {"refractive_index_at_long_wavelengths": 1.8, "electronic_permittivity": 3.24, "refractive_index_at_589_nm": 1.91, "refractive_index_at_589_nm_by_polarisation": {"perpendicular to the bc plane": 1.72, "along b": 1.97, "along c": 2.03}, "birefringence_at_long_wavelengths": 0.176, "birefringence_at_589_nm": 0.311, "abbe_number": 5.6, "onset_of_direct_absorption_at_1_per_μm_eV": 2.86, "onset_above_band_gap_eV": 0.03, "onset_of_direct_absorption_at_10_per_μm_eV": 2.9, "direct_absorption_at_589_nm_per_μm": 0, "efficiency_of_an_ideal_solar_cell_0.5_μm_thick_by_direct_absorption_percent": 5.9}, "structure": {"cell": {"a": 5.51, "b": 4.726, "c": 5.549, "beta": 112.4}, "sites": [["Li", "2a", 0, 0, 0], ["Ru", "2d", 0.5, 0, 0.5], ["F", "4e", 0.1521, 0.1788, 0.3573], ["F", "4e", 0.3592, 0.6784, 0.6365]], "relaxed_in": "r²SCAN", "starting_structure": "a calculated one from the Alexandria database"}, "ground_state": {"method": "r²SCAN", "program": "dft", "energy_above_hull_meV_per_atom": 34, "magnetic_order": "ferromagnetic", "kind_of_order_is_decided_in_this_method": false}, "notes_on_the_results": {"notes": ["Every transition is moved up by 1.83 eV, which makes the least direct gap 2.86 eV, as in HSE06. The band gap in HSE06 is 2.83 eV, and without phonons nothing is absorbed between the two.", "The transition across r²SCAN's least direct gap, at a point near k = (0.17, 0, −0.5), is weak: its Kane energy 2|p|²/m is 0.01 eV, as a mean over polarisations. No transition at that point up to 3.0 eV higher has a mean Kane energy of 1 eV. But absorption is strong just above that gap, so the transition across the least direct gap doesn't describe the edge.", "Some polarisation reaches 1 per μm at 2.86 eV, and at 6.31 eV all of them do, a spread of 3.45 eV. The first polarisation lies along b and the last at 7° from c, 90° apart. In between, the strongest absorption falls back to 0.71 per μm, at 3.66 eV.", "Up to 10 eV, the mean ε₂, smoothed by 0.1 eV, has peaks of 3.3 at 3.0 eV, 2.0 at 4.6 eV, 1.6 at 6.5 eV and 4.1 at 9.6 eV.", "Sunlight (AM1.5G) offers 2.9 mA/cm² above the band gap of 2.83 eV, of which a film 500 nm thick on a mirror, with no reflection at its front, absorbs 2.5. With only the radiative loss of a perfect absorber with that gap, a film's efficiency would be 5.9%. That is as uncertain as the absorption near the edge.", "The shift exceeds the gap that it corrects, so the strength of the absorption near the edge is uncertain. Where that absorption is strong, the index is uncertain too, even at long wavelengths. In a magnet one shift for all transitions is crude, and those within an ion's own shell, which colour many such crystals, are missing.", "The remaining notes are on the crystal's structure and ground state.", "The magnetic order is undecided, since the lowest states are too close to rank with confidence.", "Without a U, the gap in r²SCAN of a compound with moments on an open d shell can be several times too narrow.", "The ground state leaves out spin–orbit coupling, which is strong on Ru, and can change or remove the moments, and with them the order and any gap."]}, "run_times": {"this_property": ["HSE06 single point with band energies (12 atoms, 75 k-points, bands at 14 k-points, spin-polarised): 70 s on 16 vCPUs (Intel Xeon).", "r²SCAN single point with independent-particle optics (12 atoms, 288 k-points, 144-point k-mesh for the optics, 90 bands, k·p interpolation between the k-points, spin-polarised): 40 s on 16 vCPUs (Intel Xeon).", "r²SCAN single point with independent-particle optics (12 atoms, 288 k-points, 1 k-point for the optics, 26 empty bands, spin-polarised): 39 s on 16 vCPUs (Intel Xeon).", "Together these used 40 vCPU-minutes."]}}